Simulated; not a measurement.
{"formula": "CeRh2", "space_group": "Fd-3m", "property": "relaxed structure and formation energy", "method": {"name": "r²SCAN", "program": "dft", "known_error": "On alloys and other crystals with few anions or none in our tests, it missed measured formation enthalpies by 0.05 eV per atom and volumes by 1.5% on average."}, "notes": ["A learned potential took the relaxation's first steps, and DFT finished it. No distortion of lower symmetry was looked for, except any that an order of spins or orbitals brings, so the crystal may be unstable against one.", "The hull is built from a list of measured and predicted phases of these elements, in the same method. Most of those were relaxed by a learned potential and then loosely by DFT, which in a few left the potential's cell as it was.", "In our tests the cohesive energies of 22 transition metals missed by 0.4 eV per atom on average, and a compound carries its elements' errors in proportion.", "The states at the Fermi level are averaged over about 0.1 eV.", "The formation energy is relative to fcc Ce and fcc Rh.", "A real form can lie above another if it is made at high pressure or temperature. DFT can also misrank two forms, as r²SCAN puts rutile above anatase, and hcp Co above bcc.", "r²SCAN leaves the 4f electron of trivalent Ce at the Fermi level, which can make an insulator a metal. A partly filled 4f shell has several states in r²SCAN, and a calculation can end in one that is up to 0.1 eV per atom above the lowest.", "r²SCAN can give a metal moments that are too large, or that the real one lacks, and can choose the wrong order.", "The moment on Ce is the spin alone, without the orbital moment, which opposes the spin and is usually larger."], "caution": "Some of these results are doubtful; see the notes after them.", "values": {"formation_energy_eV_per_atom": -0.751, "energy_above_hull_meV_per_atom": 19, "cohesive_energy_eV_per_atom": 5.7, "band_gap_eV": 0.0, "states_at_fermi_level_per_eV_per_atom": 1.24, "unenhanced_sommerfeld_coefficient_mJ_per_K2_per_mol_of_atoms": 2.91, "density_g_per_cm3": 10.64, "volume_Å3_per_atom": 18.0, "magnetic_order": "ferromagnetic", "kind_of_order_is_decided_in_this_method": true, "net_moment_μB_per_formula_unit": 0.75, "dimensions_of_bonding": 3, "is_polar": false, "nearest_neighbours_Å": {"Rh–Rh": 2.67, "Ce–Rh": 3.13}, "neighbours": {"Ce": "12 Rh at 3.13 Å and 4 Ce at 3.27 Å", "Rh": "6 Rh at 2.67 Å and 6 Ce at 3.13 Å [icosahedron]"}, "lowest_mixture_of_other_formulas": [{"formula": "Ce2Rh3", "space_group": "Pmma", "share_of_atoms": 0.556, "formation_energy_eV_per_atom": -0.785, "structure_is_by_analogy": true}, {"formula": "CeRh3", "space_group": "Pm-3m", "share_of_atoms": 0.444, "formation_energy_eV_per_atom": -0.656, "structure_is_from": "the Materials Project"}], "energy_above_that_mixture_meV_per_atom": -23}, "measured": ["Measurements find no magnetic order (quoted by Higuchi et al., Journal of the Physical Society of Japan, 1994).", "The measured Sommerfeld coefficient is 20 mJ/K² per mole of formula units, at a low temperature (quoted by Higuchi et al., Journal of the Physical Society of Japan, 1994).", "Measured: Sommerfeld coefficient 8.67 mJ/(K²·mol of atoms) (MgCu2 type, low-temperature linear term).", "Measured: Sommerfeld coefficient 6.67 mJ/(K² mol of atoms) (at a low temperature).", "Measured: band gap 0 eV (MgCu2 type, a metal, no gap)."], "structure": {"origin_choice": 2, "cell": {"a": 7.559}, "sites": [["Ce", "8a", 0.125, 0.125, 0.125], ["Rh", "16d", 0.5, 0.5, 0.5]], "relaxed_in": "r²SCAN", "before_relaxation": {"source": "a calculated one from the Materials Project", "space_group": "Fd-3m", "origin_choice": 2, "cell": {"a": 7.569}, "sites": [["Ce", "8a", 0.125, 0.125, 0.125], ["Rh", "16d", 0.5, 0.5, 0.5]]}}, "notes_on_the_results": {"notes": ["The crystal lies 19 meV per atom above another structure of this formula, one from our own calculations in space group I4/mmm. That structure has a formation energy of −0.770 eV per atom and 18.6 Å³ per atom, and is listed with 6 atoms in its primitive cell. On its own mesh of k-points, that structure's gap is zero in r²SCAN.", "The relaxed crystal is itself among the listed phases, one from the Materials Project, and the Materials Project or the COD lists a sample in its space group."]}, "run_times": {"relaxation_and_ground_state": ["r²SCAN single point, 9 runs: from 10 s (6 atoms, 432 k-points, light settings) to 1.9 min (6 atoms, 432 k-points, spin-polarised, light settings) on 4 vCPUs (AMD EPYC), summing to 9.1 min.", "r²SCAN single point, 6 runs (spin-polarised): from 51 s (12 atoms, 216 k-points, light settings) to 2.6 min (12 atoms, 500 k-points) on 16 vCPUs (AMD EPYC), summing to 9.1 min.", "r²SCAN relaxation (6 atoms, 7×7×7 k-mesh, spin-polarised, 5 steps): 57 s on 4 vCPUs (AMD EPYC).", "r²SCAN relaxation, 2 runs (12 atoms, 5 steps): 90 s (512 k-points) and 5.0 min (500 k-points) on 16 vCPUs (AMD EPYC).", "r²SCAN single point with band energies (6 atoms, 1,024 k-points, bands at 72 k-points, spin-polarised): 84 s on 4 vCPUs (AMD EPYC).", "Together these used 4.9 vCPU-hours."]}}